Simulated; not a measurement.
{"material": "amorphous As₂₉Ge₂₈S₃₀Se₁₃", "family": "infrared chalcogenide glasses", "design": {"base": "As", "second": "Ge", "second_percent": 28, "third": "S", "third_percent": 30, "fourth": "Se", "fourth_percent": 13}, "nominal_atomic_percent": {"As": 29.0, "Ge": 28.0, "S": 30.0, "Se": 13.0}, "method": "One cell of this glass, which learned potentials quenched from the melt and DFT then relaxed. One cell's values scatter about the glass's. The melts were cooled under a load, which was chosen to bring six trial glasses near their measured densities. So fast a quench leaves more disorder than a real glass has, and the composition may really crystallise or unmix. VASP then calculated the cells in r²SCAN+rVV10 at one k-point, without spin. A cell counts as relaxed if no force is over 0.15 eV/Å. A learned potential proposes how the ions follow a strain or a field, and directions in which it slides are pinned. That can leave one cell's modulus a fifth too high. The moduli are Voigt's averages, an upper bound. Neighbours are counted within 0.4 Å of the sum of their covalent radii but not across four-membered rings, and their means are over the atoms. The mean bond length averages each kind of bond's median. The formation energy is from the elements' crystals and molecules, whose runs had their own cutoff and k-meshes, with no correction. The electrons' responses are plain r²SCAN's. The spectrum is of independent electrons on a finer mesh, with the empty bands raised by HSE06's shift. Tauc's line is fitted where α is 100,000 to 400,000 per cm. The index is at 1550 nm, from that spectrum alone. The index leaves out the defects' absorption, below the Tauc gap or under 0.25 eV in r²SCAN. A nearly gapless cell's index can be a fifth from the others'.", "check_against_measurements": {"summary": "Against measurements on chalcogenide films and glasses, this method's mean error, and its root-mean-square error in a change, were: density 3% low and 4% (32 cases, and 1 with no value); Young's modulus 14% low and 20% (32 cases); index 7% high and 11% (18 cases); dielectric constant κ 4% high and 24% (8 cases, and 2 with no value); Tauc gap 22% low and 29% (27 cases). Over amorphous materials of all sorts, they were 1% high and 2% for 50 bond lengths, and 1% high and 13% for 53 coordination numbers. Between like materials the Tauc gap did no better than predicting no change. There were too few cases to judge dielectric constant κ. No formation energy or thermal conductivity was compared.", "properties": {"density": {"bar": "met", "least_change_taken_as_resolved": "10%"}, "Young's modulus": {"bar": "missed, with an error in a change of 20%, against a bar of 13% and 44% for predicting no change", "least_change_taken_as_resolved": "22%"}, "refractive index": {"bar": "missed, with an error in a change of 11%, against a bar of 3.5% and 22% for predicting no change", "least_change_taken_as_resolved": "13%"}, "mean bond length": {"bar": "missed, with an error in a change of 2.7% among films, against a bar of 2% and 22% for predicting no change", "least_change_taken_as_resolved": "4%"}, "mean coordination number": {"bar": "missed, with an error in a change of 13% (15% among films), against a bar of 10% and 69% for predicting no change", "least_change_taken_as_resolved": "17%"}}, "failed": {"Tauc gap, between like materials": "an error in a change of 29%, against a bar of 9% and 24% for predicting no change"}}, "atoms_in_the_cell": {"As": 28, "Ge": 27, "S": 29, "Se": 13}, "density_g_per_cm3": 4.004, "youngs_modulus_gpa": 28.598, "mean_coordination": 2.825, "mean_bond_length_angstrom": 2.367, "formation_energy_ev_per_atom": -0.114, "bulk_modulus_gpa": 21.59, "shear_modulus_gpa": 11.178, "failures": [], "structure_from_the_learned_potential": {"cubic_cell_side_angstrom": 13.622, "positions_angstrom": {"As": [[3.254, 2.534, 2.369], [2.057, 1.945, 9.376], [0.318, 2.036, 12.735], [4.687, 5.302, 9.496], [0.715, 0.953, 4.88], [1.388, 5.822, 8.421], [1.286, 13.082, 1.608], [3.225, 7.323, 9.133], [5.918, 1.807, 11.898], [9.616, 4.35, 2.795], [0.857, 4.751, 4.931], [7.902, 7.268, 5.432], [10.884, 11.373, 0.61], [13.174, 2.919, 3.916], [9.796, 5.781, 12.02], [4.155, 8.029, 6.952], [1.16, 5.346, 10.867], [3.0, 3.928, 8.245], [0.18, 3.138, 10.437], [11.087, 12.676, 2.78], [12.95, 11.991, 12.858], [13.442, 12.66, 3.504], [3.488, 4.814, 11.63], [12.042, 10.628, 10.922], [9.807, 9.015, 9.186], [1.007, 6.434, 3.125], [2.74, 0.396, 3.481], [8.805, 8.37, 1.451]], "Ge": [[5.663, 6.463, 0.777], [3.149, 4.083, 4.335], [9.356, 1.014, 1.078], [10.046, 4.609, 8.293], [3.847, 11.233, 8.913], [0.852, 2.902, 1.806], [6.325, 0.55, 9.078], [9.736, 1.037, 8.243], [6.498, 11.395, 0.475], [12.334, 7.344, 3.326], [11.599, 12.564, 7.439], [5.8, 5.726, 6.051], [3.519, 2.319, 11.325], [8.43, 7.698, 12.69], [8.642, 4.966, 4.988], [10.981, 7.243, 10.37], [0.304, 10.317, 4.166], [3.318, 8.528, 12.869], [0.257, 10.905, 9.288], [2.226, 10.736, 1.469], [8.182, 4.608, 0.735], [8.229, 7.548, 7.867], [5.506, 10.777, 4.922], [10.415, 6.486, 1.945], [6.214, 8.966, 7.958], [6.695, 13.266, 2.921], [12.777, 9.398, 6.166]], "S": [[12.414, 9.535, 2.727], [8.309, 1.172, 3.052], [11.977, 7.398, 5.572], [5.612, 13.524, 0.999], [5.93, 4.262, 0.955], [6.903, 3.737, 5.554], [11.83, 5.85, 8.827], [11.075, 0.866, 6.453], [7.344, 11.154, 2.71], [3.625, 7.124, 1.104], [0.17, 12.571, 7.795], [11.397, 5.924, 13.599], [2.16, 11.171, 10.407], [10.135, 2.754, 9.57], [2.34, 1.058, 12.782], [10.429, 12.818, 9.336], [7.013, 10.608, 6.696], [11.472, 1.05, 1.822], [2.41, 9.967, 3.623], [8.143, 5.558, 8.961], [0.115, 8.95, 8.117], [10.428, 4.153, 6.171], [9.246, 12.717, 13.491], [6.481, 13.336, 11.142], [6.974, 7.462, 2.343], [4.118, 10.596, 0.309], [6.274, 7.244, 12.382], [7.768, 0.48, 7.392], [4.424, 5.874, 4.152]], "Se": [[8.62, 9.598, 11.194], [10.816, 10.738, 6.171], [4.286, 13.468, 8.138], [3.709, 2.761, 6.301], [5.601, 13.312, 4.969], [0.735, 5.179, 1.102], [5.579, 10.093, 9.993], [3.239, 10.35, 6.802], [1.047, 9.134, 0.25], [12.747, 8.425, 11.509], [8.946, 2.636, 13.11], [6.398, 2.816, 9.737], [12.378, 0.442, 11.781]]}}, "structure_relaxed_by_dft": {"cubic_cell_side_angstrom": 13.563, "positions_angstrom": {"As": [[3.295, 2.522, 2.355], [1.943, 1.974, 9.396], [0.349, 2.039, 12.782], [4.691, 5.332, 9.601], [0.663, 1.068, 4.93], [1.409, 5.809, 8.42], [1.284, 13.028, 1.687], [3.203, 7.355, 9.161], [5.936, 1.747, 11.893], [9.632, 4.342, 2.754], [0.852, 4.719, 4.806], [7.857, 7.237, 5.38], [10.952, 11.23, 0.684], [13.025, 2.934, 3.799], [9.631, 5.785, 11.946], [4.125, 7.943, 6.938], [1.171, 5.387, 10.888], [3.027, 3.925, 8.293], [0.124, 3.197, 10.526], [11.05, 12.585, 2.82], [13.015, 11.903, 12.834], [13.395, 12.646, 3.598], [3.47, 4.749, 11.669], [11.957, 10.643, 10.905], [9.751, 9.02, 9.088], [1.013, 6.441, 3.027], [2.722, 0.448, 3.549], [8.778, 8.369, 1.38]], "Ge": [[5.645, 6.451, 0.702], [3.187, 4.048, 4.316], [9.323, 0.945, 1.031], [10.004, 4.595, 8.22], [3.779, 11.198, 8.88], [0.877, 3.024, 1.754], [6.262, 0.543, 8.992], [9.676, 1.053, 8.15], [6.456, 11.126, 0.51], [12.285, 7.352, 3.291], [11.542, 12.498, 7.375], [5.768, 5.696, 5.998], [3.52, 2.248, 11.293], [8.368, 7.763, 12.569], [8.608, 4.944, 4.917], [10.893, 7.239, 10.326], [0.379, 10.305, 4.297], [3.211, 8.472, 12.758], [0.239, 10.855, 9.282], [2.211, 10.678, 1.524], [8.226, 4.524, 0.625], [8.172, 7.517, 7.834], [5.524, 10.631, 4.834], [10.372, 6.483, 1.879], [6.164, 8.931, 7.923], [6.655, 13.163, 2.884], [12.747, 9.305, 6.212]], "S": [[12.403, 9.566, 2.812], [8.244, 1.16, 2.988], [11.983, 7.312, 5.56], [5.635, 13.319, 0.911], [5.956, 4.238, 0.854], [6.885, 3.702, 5.514], [11.777, 5.827, 8.785], [11.02, 0.846, 6.349], [7.308, 11.032, 2.795], [3.577, 7.038, 1.032], [0.181, 12.46, 7.698], [11.314, 5.842, 13.45], [2.127, 11.171, 10.42], [10.138, 2.741, 9.495], [2.354, 1.051, 12.821], [10.384, 12.79, 9.276], [7.004, 10.564, 6.654], [11.419, 1.019, 1.831], [2.479, 9.944, 3.655], [8.07, 5.501, 8.864], [0.049, 8.846, 8.204], [10.413, 4.145, 6.096], [9.262, 12.527, 13.482], [6.509, 13.254, 11.059], [6.862, 7.587, 2.244], [4.048, 10.526, 0.258], [6.2, 7.27, 12.255], [7.7, 0.491, 7.291], [4.424, 5.86, 4.06]], "Se": [[8.603, 9.663, 11.122], [10.781, 10.649, 6.128], [4.168, 13.444, 8.105], [3.759, 2.778, 6.312], [5.507, 13.198, 4.897], [0.678, 5.254, 0.958], [5.564, 10.109, 9.94], [3.161, 10.267, 6.803], [0.984, 9.092, 0.305], [12.625, 8.421, 11.529], [8.961, 2.514, 12.938], [6.37, 2.795, 9.714], [12.351, 0.436, 11.84]]}}, "run_times": ["melt and quench on a learned NEP in LAMMPS, and an anneal on PET-MAD-S 1.6, 6 runs (97 to 103 atoms): 898 to 1,710 s each on 4 vCPUs (AMD EPYC, Intel Xeon).", "r²SCAN+rVV10 relaxation in VASP, 6 runs (97 to 103 atoms): 378 to 1,705 s each on 16 vCPUs (AMD EPYC).", "r²SCAN response to a field in VASP, 4 runs (97 to 103 atoms): 1,575 to 2,744 s each on 16 vCPUs (AMD EPYC).", "r²SCAN+rVV10 force constants in VASP, 4 runs (97 to 103 atoms): 593 to 791 s each on 16 vCPUs (AMD EPYC).", "r²SCAN+rVV10 elastic constants in VASP, 6 runs (97 to 103 atoms): 781 to 1,662 s each on 16 vCPUs (AMD EPYC, Intel Xeon).", "HSE06 levels in VASP, 4 runs (97 to 103 atoms): 140 to 217 s each on 16 vCPUs (AMD EPYC, Intel Xeon).", "r²SCAN optical spectrum in VASP, 4 runs (97 to 103 atoms): 457 to 819 s each on 16 vCPUs (AMD EPYC, Intel Xeon)."]}